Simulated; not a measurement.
{"formula": "AgZnPS4", "space_group": "Pna2_1", "property": "Seebeck coefficient against doping and temperature", "of": {"carriers": "holes"}, "method": {"name": "Boltzmann equation at a constant relaxation time, on r²SCAN's bands with spin–orbit coupling", "program": "The DFT code and BoltzTraP2 26.3.1", "known_error": "In our only tests with gaps over 1 eV in r²SCAN, on three oxides and TiCoSb, whose gaps reach 2.2 eV, it fell short of all 14 measured coefficients, typically by a third. Our checks add no k-points between the lines that a note describes, so a value can occasionally be off by several times what they show, above all where many bands cross near an edge, as in a supercell."}, "notes": ["Each mass is that of one parabolic band with as many holes and the same conductivity or Seebeck coefficient.", "The values without an axis are for grains of all orientations side by side.", "While one sign of carrier conducts, the coefficient depends on how the relaxation time changes with energy, and not on its length. The second set of values has scattering in proportion to the density of states, which in doped crystals missed measurements by more, nearly always falling short, and sometimes had the wrong sign.", "The highest power factor is sought among the dopings of 10¹⁷ to 10²¹ per cm³ that give the coefficient the carriers' own sign, and leave the Fermi level within 0.5 eV of the gap.", "Doping only moves the Fermi level in the static crystal's bands, which is crude at 10²¹ per cm³. Phonon drag and polarons are left out, and whether the crystal can be so doped or so heated isn't calculated.", "The remaining notes are on the crystal's structure and ground state.", "r²SCAN puts Cu's and Ag's filled d levels too high, so such a compound's gap is typically 0.6 to 1.1 eV too narrow, and can close."], "values": {"net_doping_per_cm3": [1e+18, 1e+19, 1e+20, 1e+21], "seebeck_coefficient_microvolt_per_K": {"300 K": [535, 341, 179, 77], "600 K": [683, 486, 295, 131], "900 K": [751, 553, 357, 173]}, "seebeck_coefficient_with_scattering_by_density_of_states_microvolt_per_K": {"300 K": [452, 256, 78, -17], "600 K": [571, 373, 181, 25], "900 K": [647, 449, 253, 77]}, "seebeck_coefficient_by_axis_microvolt_per_K": {"a": {"300 K": [528, 333, 165, 64], "600 K": [661, 464, 272, 106], "900 K": [725, 526, 330, 145]}, "b": {"300 K": [513, 317, 148, 56], "600 K": [648, 451, 261, 105], "900 K": [728, 530, 335, 160]}, "c": {"300 K": [580, 388, 234, 97], "600 K": [730, 532, 338, 158], "900 K": [782, 583, 386, 194]}}, "conductivity_over_relaxation_time_1e18_per_ohm_m_s": {"300 K": [0.022, 0.22, 2.0, 12], "600 K": [0.013, 0.13, 1.2, 8.7], "900 K": [0.0084, 0.084, 0.82, 6.7]}, "conductivity_over_relaxation_time_by_axis_1e18_per_ohm_m_s": {"a": {"300 K": [0.026, 0.26, 2.2, 11], "600 K": [0.013, 0.13, 1.2, 7.8], "900 K": [0.0077, 0.076, 0.74, 5.5]}, "b": {"300 K": [0.025, 0.24, 2.0, 8.2], "600 K": [0.011, 0.11, 1.0, 5.9], "900 K": [0.0063, 0.062, 0.6, 4.4]}, "c": {"300 K": [0.016, 0.16, 1.7, 17], "600 K": [0.014, 0.14, 1.4, 13], "900 K": [0.011, 0.11, 1.1, 10]}}, "fermi_level_below_the_valence_band_top_eV": {"300 K": [-0.09, -0.03, 0.04, 0.15], "600 K": [-0.27, -0.15, -0.03, 0.11], "900 K": [-0.49, -0.31, -0.13, 0.06]}, "conductivity_mass_in_electron_masses": {"300 K": [1.3, 1.3, 1.4, 2.3], "600 K": [2.2, 2.2, 2.3, 3.2], "900 K": [3.3, 3.4, 3.4, 4.2]}, "seebeck_mass_in_electron_masses": {"300 K": [1.4, 1.4, 1.7, 2.7], "600 K": [2.2, 2.2, 2.3, 2.5], "900 K": [2.5, 2.5, 2.5, 2.5]}, "highest_power_factor_over_relaxation_time_1e10_W_per_m_K2_s": {"300 K": 9.4, "600 K": 16, "900 K": 20}, "doping_at_that_power_factor_per_cm3": {"300 K": 5e+20, "600 K": 6e+20, "900 K": 9e+20}, "seebeck_coefficient_at_that_power_factor_microvolt_per_K": {"300 K": 114, "600 K": 169, "900 K": 182}, "gap_of_these_bands_eV": 2.63}, "structure": {"cell": {"a": 12.589, "b": 7.609, "c": 6.117}, "sites": [["Ag", "4a", 0.0731, 0.2195, 0], ["Zn", "4a", 0.1589, 0.4846, 0.4966], ["P", "4a", 0.0952, 0.7314, 0.9945], ["S", "4a", 0.0624, 0.2326, 0.4133], ["S", "4a", 0.113, 0.7482, 0.3295], ["S", "4a", 0.168, 0.9465, 0.8549], ["S", "4a", 0.1696, 0.5099, 0.881]], "relaxed_in": "r²SCAN", "starting_structure": "a measured one from the Crystallography Open Database"}, "ground_state": {"method": "r²SCAN", "program": "dft", "energy_above_hull_meV_per_atom": 0, "magnetic_order": "none"}, "notes_on_the_results": {"notes": ["The bands have a gap of 2.63 eV, against a gap of 2.64 eV without spin–orbit coupling.", "The sums count the calculated bands' states within 1.2 eV of the band edges, with BoltzTraP2's limit on the Fermi function's argument (fd._FD_XMAX) set to 60. For the second set, our script finds the mean squared velocity at each energy in bins of 0.005 meV, on up to eight randomly shifted k-meshes.", "BoltzTraP2 interpolated the bands from 266 k-points that symmetry leaves distinct, and misses further points near the edges by about 3 meV. The crystal's lattice planes lie up to 12.6 Å apart, so each k-point near a band edge was put on a line of 12 across the zone, at right angles to those planes. As a check, the sums were repeated with lines of half as many, and with a Fourier series that is smoother from one line to the next, each time with other random shifts. That changes the given tables of Seebeck coefficients and conductivities by 4% or less, with a coefficient's size taken as at least 86 μV/K and at most 500."]}, "run_times": {"this_property": ["r²SCAN+SOC single point with band energies, 3 runs (28 atoms, 18 k-points): from 32 s (bands at 7 k-points) to 3.5 min (bands at 131 k-points) on 16 vCPUs (AMD EPYC), summing to 5.2 min.", "r²SCAN+SOC single point with band energies (28 atoms, 18 k-points, bands at 142 k-points): 8.3 min on 16 vCPUs (Intel Xeon).", "BoltzTraP2, band interpolation and Boltzmann transport, 3 runs (28 atoms, 52 bands): from 23 s to 29 s (both of those: 266 irreducible k-points) on 4 vCPUs (AMD EPYC), summing to 80 s.", "Together these used 3.7 vCPU-hours."]}}